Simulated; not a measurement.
{"formula": "Y2CoSn2", "space_group": "C2/m", "property": "magnetic ground state among collinear orders", "method": {"name": "r²SCAN", "program": "dft", "known_error": "On metals of V to Ni other than oxides and halides in our tests, it told rightly whether a magnet has a net moment or is an antiferromagnet in 82 of 96, made strong magnets' net moments 14% too large on average, and gave moments to 13 of 22 that have no magnetic order. Its competing phases and elements may have used any of our builds. Put on one zero, their energies agreed within 0.13 meV per atom in nine of ten, but about one magnetic run in fifty ended in another state."}, "notes": ["The moments are spins alone, and a site's is that within a sphere whose radius is about 0.4 of its atom's shortest bond.", "A label such as Y1 counts that element's sites, in the structure's order.", "The values with spin–orbit coupling rest on a further run, with no atom moved and the spins started along c. All the others leave it out.", "r²SCAN puts the magnetic metals Cr, Fe and Co too low in energy beside many of their compounds, so one that has been made can seem unstable, most of all where that element is among its competing phases.", "Plain r²SCAN's moments in the antiferromagnetic metals that we tested were about right where the measured ones are large, but 1 to 2 μB too high where those are about 2 μB or less. Plain r²SCAN also gives moments, small or large, to many metals that have no magnetic order."], "caution": "Some of these results are doubtful; see the notes after them.", "structure": {"cell": {"a": 10.976, "b": 4.382, "c": 10.911, "beta": 116.53}, "sites": [["Y", "4i", 0.0002, 0, 0.1691], ["Y", "4i", 0.1879, 0, 0.6222], ["Co", "4i", 0.2804, 0, 0.1708], ["Sn", "4i", 0.3377, 0, 0.9436], ["Sn", "4i", 0.4747, 0, 0.6195]], "relaxed_in": "r²SCAN", "starting_structure": "a calculated one from the Open Quantum Materials Database"}, "values": {"magnetic_order": "antiferromagnetic", "kind_of_order_is_decided_in_this_method": true, "net_moment_μB_per_formula_unit": 0.0, "site_moments_μB": {"Y1": [0.08, -0.08], "Co": [1.4, -1.4]}, "with_spin_orbit": {"sizes_of_spin_moments_μB": {"Co": 1.39}}, "without_it_on_the_same_k_points": {"sizes_of_spin_moments_μB": {"Co": 1.4}}, "list_of_orders": [{"order": "the ground state's order (spins opposed in half of the Co–Co pairs at 4.17 Å, none at 5.43 Å and all at 6.60 Å)", "energy_meV_per_magnetic_atom": -63}, {"order": "spins opposed in half of the Co–Co pairs at 4.17 Å, none at 5.43 Å and none at 6.60 Å", "energy_meV_per_magnetic_atom": -49}, {"order": "spins opposed in half of the Co–Co pairs at 4.17 Å, all at 5.43 Å and all at 6.60 Å", "energy_meV_per_magnetic_atom": -48}, {"order": "spins opposed in all of the Co–Co pairs at 4.17 Å, none at 5.43 Å and all at 6.60 Å", "energy_meV_per_magnetic_atom": -42}, {"order": "parallel spins", "energy_meV_per_magnetic_atom": 0}]}, "ground_state": {"method": "r²SCAN", "program": "dft", "energy_above_hull_meV_per_atom": 62}, "notes_on_the_results": {"notes": ["By their coarse meshes of k-points, the list's energies can be several meV off.", "Spins are opposed in half of the Co–Co pairs at 4.11 Å and in all at 4.38 Å. The spins form (110) layers 1.8 to 2.2 Å apart, two up and two down.", "This is the lowest state found from 13 collinear starts. The list's distances and energies, per Co, are from rougher runs with fewer k-points, on the structure relaxed from parallel spins. With the two compared states relaxed and with the full k-points, this state lies 77 meV per Co below parallel spins. The list leaves out further states, from −40 up."]}}